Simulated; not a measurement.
{"formula": "Ca2Ir2Si", "space_group": "C2/c", "property": "Seebeck coefficient against doping and temperature", "of": {"carriers": "holes"}, "method": {"name": "Boltzmann equation at a constant relaxation time, on HSE06's bands with spin–orbit coupling, as our own script fitted them to its levels and r²SCAN's", "program": "The DFT code and BoltzTraP2 26.3.1", "known_error": "In our tests on five undoped semimetals at 300 K, it had the wrong sign in two, and missed the measured coefficients by 8 to 79 μV/K, while it gave another, Fe₂VAl, a false gap of about 1 eV. In later tests with the DFT code on ScAs and WSi₂, whose bands overlap by over 1 eV, it had the right signs, and missed their small coefficients by up to 7 μV/K. Our only test on a doped crystal whose bands overlap by over 0.1 eV in r²SCAN was Cu₃SbSe₄, which is really a semiconductor, and there it missed measured coefficients by up to 370 μV/K."}, "notes": ["Each mass is that of one parabolic band with as many holes and the same conductivity or Seebeck coefficient. Those are of the holes alone, and count the undoped crystal's own among them.", "The values without an axis are for grains of all orientations side by side. In so low a symmetry the axes are the conductivity's principal ones, which are found anew at each doping and temperature.", "While one sign of carrier conducts, the coefficient depends on how the relaxation time changes with energy, and not on its length. The second set of values has scattering in proportion to the density of states, which in doped crystals missed measurements by more, nearly always falling short, and sometimes had the wrong sign. Among undoped semimetals it had the measured sign in CoSi, NbP, NbAs, TaAs and ScAs, but on r²SCAN's bands not in Fe₂VAl.", "Doping only moves the Fermi level in the static crystal's bands, which is crude at 10²¹ per cm³. Phonon drag and polarons are left out, and whether the crystal can be so doped or so heated isn't calculated."], "caution": "Some of these results are doubtful; see the notes after them.", "values": {"net_doping_per_cm3": [1e+18, 1e+19, 1e+20, 1e+21], "seebeck_coefficient_microvolt_per_K": {"300 K": [-5, -5, -5, -7], "600 K": [-8, -8, -9, -9], "900 K": [-10, -10, -10, -8]}, "seebeck_coefficient_with_scattering_by_density_of_states_microvolt_per_K": {"300 K": [-8, -8, -9, -1], "600 K": [-5, -5, -6, -9], "900 K": [-1, -1, -3, -12]}, "seebeck_coefficient_by_axis_microvolt_per_K": {"best conducting": {"300 K": [-7, -7, -7, -10], "600 K": [-12, -12, -12, -15], "900 K": [-16, -16, -16, -19]}, "second": {"300 K": [3, 3, 3, 5], "600 K": [5, 5, 6, 13], "900 K": [10, 10, 11, 20]}, "third": {"300 K": [-8, -8, -9, -13], "600 K": [-12, -12, -13, -13], "900 K": [-13, -13, -13, -5]}}, "conductivity_over_relaxation_time_1e18_per_ohm_m_s": {"300 K": [130, 130, 120, 110], "600 K": [120, 120, 120, 110], "900 K": [120, 120, 120, 120]}, "conductivity_over_relaxation_time_by_axis_1e18_per_ohm_m_s": {"best conducting": {"300 K": [260, 260, 260, 230], "600 K": [260, 260, 260, 230], "900 K": [250, 250, 250, 230]}, "second": {"300 K": [71, 71, 72, 75], "600 K": [72, 72, 72, 77], "900 K": [74, 74, 74, 80]}, "third": {"300 K": [43, 43, 42, 34], "600 K": [42, 42, 41, 36], "900 K": [41, 41, 41, 38]}}, "undoped_seebeck_coefficient_microvolt_per_K": {"300 K": -5, "600 K": -8, "900 K": -10}, "undoped_seebeck_coefficient_with_scattering_by_density_of_states_microvolt_per_K": {"300 K": -8, "600 K": -5, "900 K": -1}, "undoped_seebeck_coefficient_by_axis_microvolt_per_K": {"best conducting": {"300 K": -6, "600 K": -12, "900 K": -15}, "second": {"300 K": 3, "600 K": 5, "900 K": 10}, "third": {"300 K": -8, "600 K": -12, "900 K": -13}}, "undoped_conductivity_over_relaxation_time_1e18_per_ohm_m_s": {"300 K": 130, "600 K": 120, "900 K": 120}, "undoped_conductivity_over_relaxation_time_by_axis_1e18_per_ohm_m_s": {"best conducting": {"300 K": 260, "600 K": 260, "900 K": 250}, "second": {"300 K": 71, "600 K": 72, "900 K": 74}, "third": {"300 K": 43, "600 K": 42, "900 K": 41}}, "undoped_carriers_of_each_sign_per_cm3": {"300 K": 7.4e+20, "600 K": 7.7e+20, "900 K": 8.5e+20}, "fermi_level_below_the_valence_band_top_eV": {"300 K": [0.41, 0.42, 0.43, 0.54], "600 K": [0.41, 0.42, 0.43, 0.54], "900 K": [0.42, 0.42, 0.43, 0.54]}, "conductivity_mass_in_electron_masses": {"300 K": [0.37, 0.37, 0.38, 0.45], "600 K": [0.39, 0.39, 0.4, 0.47], "900 K": [0.42, 0.42, 0.43, 0.51]}, "seebeck_mass_in_electron_masses": {"300 K": [0.59, 0.59, 0.59, 0.65], "600 K": [0.61, 0.61, 0.62, 0.65], "900 K": [0.63, 0.63, 0.63, 0.65]}, "overlap_of_these_bands_eV": 0.7}, "structure": {"cell": {"a": 9.675, "b": 5.821, "c": 7.288, "beta": 100.45}, "sites": [["Ca", "8f", 0.1459, 0.1313, 0.1388], ["Ir", "8f", 0.1324, 0.3571, 0.51], ["Si", "4e", 0, 0.5647, 0.25]], "relaxed_in": "r²SCAN", "starting_structure": "a measured one from the Crystallography Open Database"}, "ground_state": {"method": "r²SCAN", "program": "dft", "energy_above_hull_meV_per_atom": 0, "magnetic_order": "none"}, "notes_on_the_results": {"notes": ["The bands are r²SCAN's, corrected by a fit to HSE06's own levels at 54 k-points. Near the edges the fit misses a point that is left out of it by about 10 meV, on average.", "The bands have an overlap of 0.70 eV, against an overlap of 0.54 eV in r²SCAN with spin–orbit coupling. A narrow gap or an overlap can change much with the method, and these results with it. HSE06 was made self-consistent on a thin k-mesh, which can widen a narrow gap by about 0.05 eV.", "Within 0.3 eV of their top, the valence bands have maxima at a point near k = (0.31, 0, 0.18) (2 valleys). Here k is in the reciprocal axes of the conventional cell. Valleys with a barrier of under 15 meV between them count as one.", "BoltzTraP2 interpolated the bands from 761 k-points that symmetry leaves distinct, and misses further points in and around the overlap by about 8 meV.", "If the real crystal has a gap, even HSE06 may leave it too narrow or closed, since the structure was relaxed without one, which can move the bonds that set it.", "The undoped crystal's own electrons and holes change the coefficient by 10 μV/K or more up to 10²¹ per cm³ at 300 K, up to 10²¹ at 600 K and up to 10²¹ at 900 K, and the second set's often at heavier doping and lower temperature too. Those values, of which some even have their sign reversed, hang on the overlap, and on giving electrons and holes the same relaxation time.", "The undoped values hang on the overlap, and the coefficient above all on the assumption that electrons and holes have the same relaxation time.", "No doping that was calculated gives the coefficient the carriers' own sign, so they have no power factor."]}, "run_times": {"this_property": ["r²SCAN+SOC single point with band energies, 13 runs (10 atoms, 288 k-points): from 26 s (bands at 8 k-points) to 48 s (bands at 97 k-points) on 16 vCPUs (AMD EPYC), summing to 8.5 min.", "Gaussian-process model of a hybrid's correction to the bands, 4 runs: 1 to 2 s each on 4 vCPUs (Intel Xeon), summing to 6 s.", "HSE06+SOC single point with band energies, 3 runs (10 atoms, 18 k-points, light settings): from 6.0 min (bands at 14 k-points) to 8.3 min (bands at 18 k-points) on 16 vCPUs (AMD EPYC), summing to 22 min.", "BoltzTraP2, band interpolation and Boltzmann transport (10 atoms, 10 bands, 761 irreducible k-points): 32 s on 4 vCPUs (Intel Xeon).", "BoltzTraP2, band interpolation and search for valleys (10 atoms, 10 bands, 761 irreducible k-points): 24 s on 4 vCPUs (Intel Xeon).", "Together these used 8.1 vCPU-hours."]}}